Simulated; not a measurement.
{"formula": "Ba3Y2UO9", "space_group": "P-3m1", "property": "spin–orbit splittings at the band edges", "method": {"name": "r²SCAN with spin–orbit coupling", "program": "dft", "known_error": "In our tests on 11 semiconductors with no atom heavier than tellurium, r²SCAN's split-off energies were typically 5% under the measured ones (in Carrier and Wei, arXiv:cond-mat/0403409), while its gaps are usually too narrow, and its spin splittings have had only one test against measurement (Sakano et al., arXiv:1205.3005)."}, "notes": ["The bands, and so the gap, were made self-consistent with spin–orbit coupling, with no atom moved.", "The crystal has an inversion, which with time reversal keeps every level twofold, so no band's spins are split.", "The remaining notes are on the crystal's structure and ground state.", "Where empty 5f levels set the gap, that in r²SCAN can be far narrower than a hybrid functional's, and we haven't tested it against measurement.", "With spin–orbit coupling a gap in r²SCAN is usually too narrow, so it needn't be nearer the real one than the gap without."], "values": {"r²SCAN_gap_without_the_coupling_eV": 2.11, "r²SCAN_gap_with_the_coupling_eV": 1.97, "valence_top_at": "L", "conduction_bottom_at": "H", "valence_spin_splitting_meV": 0, "valence_spin_splitting_coefficient_α_eV_Å": 0, "conduction_spin_splitting_meV": 0, "conduction_spin_splitting_coefficient_α_eV_Å": 0}, "structure": {"cell": {"a": 6.169, "c": 7.576}, "sites": [["Ba", "1a", 0, 0, 0], ["Ba", "2d", "1/3", "2/3", 0.3023], ["Y", "2d", "1/3", "2/3", 0.8352], ["U", "1b", 0, 0, 0.5], ["O", "3e", 0.5, 0, 0], ["O", "6i", 0.1583, 0.8417, 0.6595]], "relaxed_in": "r²SCAN", "starting_structure": "a guess, made by putting other elements into another crystal's structure, and relaxing or resizing it with learned potentials"}, "ground_state": {"method": "r²SCAN", "program": "dft", "energy_above_hull_meV_per_atom": 3, "magnetic_order": "none"}, "notes_on_the_results": {"notes": ["Without the coupling, neither edge is a threefold level that lies clear of the other bands, so no split-off energy is given."]}, "run_times": {"this_property": ["r²SCAN+SOC single point with band energies (15 atoms, 36 k-points, with a search for the band edges over many further k-points): 13 s on 16 vCPUs (Intel Xeon)."]}}